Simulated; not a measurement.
{"formula": "Rb2CuF6", "space_group": "I4/mmm", "property": "electric field gradients and quadrupole couplings", "method": {"name": "r²SCAN", "program": "dft", "known_error": "In our tests on 74 crystals, none a known magnet or with a U, 83 quadrupole couplings lay typically 10% from the measured ones, but small ones can be far off, and in four salts with nearly degenerate d orbitals Fe's Mössbauer splittings were mostly 1.6 to 3 times too large."}, "notes": ["The gradients are for atoms at rest. Vzz is the tensor's principal value of largest size. A coupling is the size of eQVzz/h, for the isotope's tabulated quadrupole moment Q (Stone, IAEA, INDC(NDS)-0833, 2021). A site's number counts its element's sites in the structure's order.", "The gradients are those of the magnetic state, whose order, uneven filling of the orbitals or slight distortion can give a site a gradient or an asymmetry that the structure's symmetry forbids. Where it makes a site's atoms differ, the largest is given. An NQR line leaves out the hyperfine field of that order, which would split it.", "The remaining notes are on the crystal's structure and ground state.", "r²SCAN can choose the wrong magnetic order, or give one to a crystal that really has none."], "caution": "The crystal's structure or ground state is in some doubt; see the notes after the results.", "structure": {"cell": {"a": 6.08, "c": 8.117}, "sites": [["Rb", "4d", 0, 0.5, 0.25], ["Cu", "2a", 0, 0, 0], ["F", "4e", 0, 0, 0.2161], ["F", "8h", 0.216, 0.216, 0]], "relaxed_in": "r²SCAN", "starting_structure": "a calculated one from the Materials Project"}, "values": {"sites": {"Rb": {"Vzz_1e21_V_per_m2": -0.36, "asymmetry": 0.02, "isotope": "87Rb", "quadrupole_coupling_size_MHz": 1.18, "highest_NQR_line_MHz": 0.588}, "Cu": {"Vzz_1e21_V_per_m2": 14.2, "asymmetry": 0.01, "Vzz_axis": "along c (towards a neighbouring F)", "isotope": "63Cu", "quadrupole_coupling_size_MHz": 75.7, "highest_NQR_line_MHz": 37.9}, "F1": {"Vzz_1e21_V_per_m2": 26.4, "asymmetry": 0.0}, "F2": {"Vzz_1e21_V_per_m2": 19.0, "asymmetry": 0.01}}}, "ground_state": {"method": "r²SCAN", "program": "dft", "energy_above_hull_meV_per_atom": 0, "magnetic_order": "antiferromagnetic", "kind_of_order_is_decided_in_this_method": false}, "notes_on_the_results": {"notes": ["By Löwdin's projections, Cu's d orbitals hold 8.72 electrons, and dxy + dx²−y² − (dxz + dyz)/2 − dz² is +0.32, with z along the axis of Vzz. These counts move charge from anions to cations, so they compare only between sites with like neighbours, and to about 0.03 electron. A positive imbalance makes Vzz more positive, but uneven p orbitals, which aren't counted, often outweigh it.", "The remaining notes are on the crystal's structure and ground state.", "The crystal's relaxation began in space group Fm-3m with 9 atoms in the primitive cell, and didn't keep that symmetry.", "Learned potentials relaxed some other structures of this formula and put them higher, and DFT didn't calculate them, so one may still be lower.", "The magnetic order is undecided, since the lowest states are too close to rank with confidence.", "Without a U, the gap in r²SCAN of a compound with moments on an open d shell can be several times too narrow."]}, "run_times": {"this_property": ["r²SCAN single point with electric field gradients (18 atoms, 144 k-points, spin-polarised): 33 s on 16 vCPUs (Intel Xeon).", "r²SCAN single point (18 atoms, 144 k-points, spin-polarised): 48 s on 16 vCPUs (Intel Xeon).", "Together these used 22 vCPU-minutes."]}}